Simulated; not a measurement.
{"formula": "Ni2PtAu", "space_group": "P4/nmm", "property": "plasma frequency and Fermi velocity", "method": {"name": "r²SCAN", "program": "The DFT code and BoltzTraP2 26.3.1", "known_error": "In our tests on 28 metals, its plasma frequencies missed the measured ones by 13% in the median and were mostly too high, most of all in the magnets Fe and FeSn, at 1.7 and 2.6 times the measured."}, "notes": ["BoltzTraP2 interpolated the bands from 200 irreducible k-points. The sums over the Fermi surface are at 300 K, without spin–orbit coupling. The plasma frequency is Drude's, unscreened. All electrons are taken to have one mean free path λ, which isn't calculated. Correlations that make electrons heavier are left out.", "These are the figures of the magnetic order that is given, and can change much with that order.", "The remaining notes are on the crystal's structure and ground state.", "r²SCAN can give a metal moments that are too large, or that the real one lacks, and can choose the wrong order."], "caution": "The crystal's structure or ground state is in some doubt; see the notes after the results.", "structure": {"origin_choice": 2, "cell": {"a": 2.744, "c": 14.43}, "sites": [["Ni", "2c", 0.25, 0.25, 0.0503], ["Ni", "2c", 0.25, 0.25, 0.2913], ["Pt", "2c", 0.25, 0.25, 0.8282], ["Au", "2c", 0.25, 0.25, 0.5796]], "relaxed_in": "r²SCAN", "starting_structure": "a calculated one from the Alexandria database"}, "values": {"plasma_frequency_eV": 5.8, "rms_fermi_velocity_1e5_m_per_s": 4.57, "resistivity_times_mean_free_path_1e-16_ohm_m2": 8.96, "lowest_plasma_frequency_eV": 5.26, "highest_plasma_frequency_eV": 6.06, "resistivity_times_mean_free_path_along_best_axis_1e-16_ohm_m2": 7.76, "resistivity_times_mean_free_path_along_worst_axis_1e-16_ohm_m2": 13.0, "spin_polarisation_of_current_percent": 60}, "ground_state": {"method": "r²SCAN", "program": "dft", "energy_above_hull_meV_per_atom": 66, "magnetic_order": "ferromagnetic", "kind_of_order_is_decided_in_this_method": false}, "notes_on_the_results": {"notes": ["The plasma frequency is 6.06 eV in the ab plane and 5.26 along c, with a root mean square of 5.80.", "The resistivity times λ is 7.76 × 10⁻¹⁶ Ω m² in the ab plane and 13.0 along c, with a harmonic mean of 8.96.", "The mean plasma frequency is 5.19 eV for the majority spin and 2.60 eV for the minority spin, which add in squares. In these sums the two spins have 0.17 and 0.66 states per eV and atom, with root-mean-square velocities of 8.94 and 2.30 × 10⁵ m/s. With one relaxation time, the current's spin polarisation is 60%, in favour of the majority spin.", "The remaining notes are on the crystal's structure and ground state.", "The magnetic order is undecided, since the lowest states are too close to rank with confidence."]}, "run_times": {"this_property": ["r²SCAN single point with band energies, 3 runs (8 atoms, 784 k-points, spin-polarised): from 14 s (bands at 84 k-points) to 30 s (bands at 320 k-points) on 16 vCPUs (AMD EPYC), summing to 65 s.", "BoltzTraP2, band interpolation and Boltzmann transport, 2 runs (8 atoms): 59 s (24 bands, 84 irreducible k-points) and 63 s (26 bands, 200 irreducible k-points) on 4 vCPUs (Intel Xeon).", "Together these used 25 vCPU-minutes."]}}